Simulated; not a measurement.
{"formula": "Cs4Cd3F10", "space_group": "I4/mmm", "property": "orbital make-up of the electronic states", "method": {"name": "r²SCAN, with Löwdin's projections of the states", "program": "our DFT code", "known_error": "In our tests on 61 crystals, our DFT code and VASP agreed within 0.05 eV on a centre and 1 point on a share nine times in ten, but another choice of orbitals often changes a share by 10 to 60% of itself, and typically moves a centre by 0.1 eV, or by 0.3 for an early metal's d and 0.7 for a metal's p."}, "notes": ["Our DFT code projects the states on free atoms' orbitals, made orthogonal by Löwdin's method, and our own script averages over energy, so counts and shares are approximate.", "A shell's centre is the mean energy of the middle 80% of its filled states, over all its element's atoms, and its marks are the means around their 10% and 90% points. Its count includes its share of the bonds, so a formally empty shell has one too.", "What a shell has below the lowest energy that is counted, as in the 2s bands of N, O and F, is left out, so its count can be short.", "In our tests against measurement (in arXiv:1505.05245 and arXiv:2007.11150), r²SCAN put the d states of Zn and Cd 1.6 to 3.2 eV too high.", "Energies are from the valence-band top, and states are counted down to −12 eV, or −17 for Cs 5p and Cd 4d. A shell may have gaps between its marks, so its centre is a mean and needn't be a level. Weight in a distant band can pull a mark far out, and the centre too.", "The shares of the highest filled and the lowest empty state are means over any states that are degenerate with them. Those within 0.3 eV can differ, since a flatter band nearby can outweigh that state.", "The empty d shell of Cs isn't projected on, so the other atoms' shares take in part of that weight.", "These states are calculated without spin–orbit coupling, which would split Cs 5p.", "The remaining notes are on the crystal's structure and ground state.", "The gap of a halide in r²SCAN is typically 25 to 35% too narrow, by our tests."], "caution": "Some of these results are doubtful; see the notes after them.", "values": {"filled_shells": {"Cs 5p": {"electrons_per_atom": 5.9, "centre_eV": -5.28, "lower_mark_eV": -5.8, "upper_mark_eV": -4.1}, "Cd 4d": {"electrons_per_atom": 9.9, "centre_eV": -5.18, "lower_mark_eV": -5.9, "upper_mark_eV": -3.0}, "F 2p": {"electrons_per_atom": 5.8, "centre_eV": -1.61, "lower_mark_eV": -4.1, "upper_mark_eV": -0.8}}, "shares_within_0.3_eV_of_the_valence_band_top_percent": {"F 2p": 77, "Cd 4d": 22, "the rest": 1}, "shares_within_0.3_eV_of_the_conduction_band_bottom_percent": {"F 2p": 4, "the rest": 96}, "shares_of_the_highest_filled_state_percent": {"F 2p": 75, "Cd 4d": 25}, "shares_of_the_lowest_empty_state_percent": {"F 2p": 2, "the rest": 98}}, "structure": {"cell": {"a": 4.48, "c": 32.597}, "sites": [["Cs", "4e", 0, 0, 0.2967], ["Cs", "4e", 0, 0, 0.4317], ["Cd", "2a", 0, 0, 0], ["Cd", "4e", 0, 0, 0.1375], ["F", "4c", 0, 0.5, 0], ["F", "4e", 0, 0, 0.0686], ["F", "4e", 0, 0, 0.2052], ["F", "8g", 0, 0.5, 0.137]], "relaxed_in": "r²SCAN", "starting_structure": "a calculated one from the Alexandria database"}, "ground_state": {"method": "r²SCAN", "program": "our DFT code", "energy_above_hull_meV_per_atom": 0, "magnetic_order": "none"}, "notes_on_the_results": {"notes": ["The highest energy at which Cs 5p holds most of the states is −4.69 eV, with no empty range between that and the next filled states.", "The rest of the states lies in shells that aren't named, such as most elements' outer s, or in no orbital, as between the atoms. At the conduction-band bottom it is so large that the named shells are a poor description. Most metals' empty p shells aren't projected on, so their neighbours' counts and shares take in part of that weight."]}, "run_times": {"this_property": ["Our DFT code, r²SCAN single point with density of states (17 atoms, 6×6×6 k-mesh, 13×13×13 k-mesh for the density of states): 25 s on 16 vCPUs (AMD EPYC)."]}}